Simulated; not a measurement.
{"formula": "Sr3MgV2O9", "space_group": "P-3m1", "property": "band gap", "method": {"name": "HSE06, without phonons or spin–orbit coupling, but for the values that name the coupling", "program": "dft", "known_error": "In our tests on 25 oxides of early transition metals to which it gave 2 to 4 eV, HSE06 missed the measured gap, mostly an edge of absorption, by 0.4 eV on average, and was usually too wide."}, "structure": {"cell": {"a": 5.466, "c": 6.717}, "sites": [["Sr", "1a", 0, 0, 0], ["Sr", "2d", "1/3", "2/3", 0.3184], ["Mg", "1b", 0, 0, 0.5], ["V", "2d", "1/3", "2/3", 0.8179], ["O", "3e", 0.5, 0, 0], ["O", "6i", 0.1737, 0.8263, 0.6775]], "relaxed_in": "r²SCAN", "starting_structure": "a calculated one from the Alexandria database"}, "values": {"band_gap_eV": 2.58, "gap_type": "indirect", "valence_top_at": "A", "conduction_bottom_at": "Γ", "least_direct_gap_eV": 2.72, "least_direct_gap_at": "Γ", "band_gap_with_spin_orbit_eV": 2.58}, "ground_state": {"method": "r²SCAN", "program": "dft", "energy_above_hull_meV_per_atom": 92, "band_gap_eV": 1.54, "magnetic_order": "none"}, "notes_on_the_results": {"notes": ["Spin–orbit coupling doesn't change the gap in r²SCAN on this structure, and so is taken not to change HSE06's."]}, "run_times": {"this_property": ["HSE06 single point (15 atoms, 72 k-points): 15 s on 16 vCPUs (AMD EPYC).", "r²SCAN+SOC single point with band energies (15 atoms, 72 k-points, with a search for the band edges over many further k-points): 10 s on 16 vCPUs (AMD EPYC).", "Together these used 6.7 vCPU-minutes.", "Of these, the runs added for a study of the band edges with spin–orbit coupling (methods run: r²SCAN+SOC) used 2.7 vCPU-minutes.", "A calculation may also rest on runs that weren't added for it."]}}